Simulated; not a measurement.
{"series": "Decomposition of MOF3 in the gas", "what_changes": "the metal M", "about": "These values are gathered from the members' own records, and the series may have further members that aren't given here. A pair of members is compared in the methods that have both. The methods disagree on it if two put it in opposite orders, each by more than any stated margin, and it's otherwise too close to tell if one is within that margin. Signs are counted likewise. A percentage is null where the mean size is within the margin. Agreement between methods doesn't show that they're right.", "quantities": [{"quantity": "log10 of the forward rate per second of the first step of decomposition, or of a ceiling on it, at 300 °C", "methods_and_checks": ["Single points in Gaussian bases in the DFT code, on PBE0-D3(BJ) structures, for the single steps that a search with the learned potential OrbMol-v2 found likeliest. Saddles have transition-state theory's rates, and bonds that break without one a ceiling, from rejoining at every collision. The rates are for 10 Pa of the vapour in 100 Pa of N2, and are forward ones alone, so less is lost where the products rejoin. Surfaces, chains and routes of several steps aren't counted, and can be far faster. Against 5 measured rates of silanes' and aluminium alkyls' eliminations at high pressure, the rates were off by a mean factor of 18.1 in ωB97M-V, 19.8 in PBE0-D3(BJ) and 86.0 in r²SCAN-D4. As free-energy barriers, in ωB97M-V, 8 differences between them of over 0.2 eV (0.68 on average) were 29% off, and 100% had the right sign. So ωB97M-V missed our pass mark (tenfold, with differences under 50% off and 85% right in sign). No transition metal's rate was checked, nor the slowing at low pressure."], "members": [{"member": "MoOF3", "note": "In ωB97M-V at 300 °C the fastest is MoOF3 → MoOF2 + F, which has only a ceiling. It's for single molecules, with no oligomer counted.", "ωB97M-V": -24.5, "PBE0-D3(BJ)": -24.1, "r²SCAN-D4": -26.6, "ωB97M(2)": -24.8, "CCSD(T)": -23.9}, {"member": "RuOF3", "note": "In ωB97M-V at 300 °C the fastest is RuOF3 → RuOF2 + F, which has only a ceiling. It's for single molecules, with no oligomer counted. Its own record has doubts.", "ωB97M-V": -10.9, "PBE0-D3(BJ)": -11.9, "r²SCAN-D4": -15.1, "ωB97M(2)": -10.9, "CCSD(T)": -9.9}], "agreement": {"margin": 0.5, "all methods": {"on_each_member's_sign": {"agree": 2, "disagree": 0}, "on_each_pair's_order": {"agree": 1, "disagree": 0}}, "PBE0-D3(BJ) against ωB97M-V": {"on_each_member's_sign": {"agree": 2, "disagree": 0}, "on_each_pair's_order": {"agree": 1, "disagree": 0}, "mean_difference": -0.3, "mean_absolute_difference_as_percent_of_the_mean_size": 4.0, "mean_absolute_difference_in_changes_between_members_as_percent_of_their_mean_size": 10.3}, "r²SCAN-D4 against ωB97M-V": {"on_each_member's_sign": {"agree": 2, "disagree": 0}, "on_each_pair's_order": {"agree": 1, "disagree": 0}, "mean_difference": -3.15, "mean_absolute_difference_as_percent_of_the_mean_size": 17.8, "mean_absolute_difference_in_changes_between_members_as_percent_of_their_mean_size": 15.4}, "ωB97M(2) against ωB97M-V": {"on_each_member's_sign": {"agree": 2, "disagree": 0}, "on_each_pair's_order": {"agree": 1, "disagree": 0}, "mean_difference": -0.15, "mean_absolute_difference_as_percent_of_the_mean_size": 0.8, "mean_absolute_difference_in_changes_between_members_as_percent_of_their_mean_size": 2.2}, "CCSD(T) against ωB97M-V": {"on_each_member's_sign": {"agree": 2, "disagree": 0}, "on_each_pair's_order": {"agree": 1, "disagree": 0}, "mean_difference": 0.8, "mean_absolute_difference_as_percent_of_the_mean_size": 4.5, "mean_absolute_difference_in_changes_between_members_as_percent_of_their_mean_size": 2.9}}}]}